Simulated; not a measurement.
{"title": "Diffusion of C through Pd₂Si, as an interstitial", "series": ["C in silicides, between the sites", "Light impurities in Pd₂Si, between the sites"], "method": "Plane-wave PAW DFT in VASP 6.6.1, in a neutral periodic cell of the ideal crystal, of fixed size, with no spin–orbit coupling. The supercells have no spin, though PBEsol tested the guest's main structures for a moment. The learned potentials PET-OMat-S 1.0 and PET-MAD-S 1.6 proposed structures and shaped the optimiser's steps, and give none of the values. r²SCAN relaxed them with quicker settings: a coarse 2×2×2 k-mesh, a smearing of 0.2 eV, a cutoff of 400 eV, and softer PAW datasets, some with fewer semicore shells. Those also gave the guest's force constants, by central differences with the host held still. Its final energies are single points at 500 eV, with the recommended or harder datasets, on a 5×5×4 mesh in the coarse mesh's density (Harris's energy), extrapolated from a smearing of 0.1 eV to none. For those each structure was given any symmetry that it had within 0.1 Å, and stretched to those datasets' lattice, which was relaxed at 800 eV. r²SCAN+rVV10, PBEsol and RPBE gave single points at those structures on the coarse mesh, stretched to each one's own lattice (for r²SCAN+rVV10 only to first order, by the pressure), and take r²SCAN's correction for the mesh and its force constants. Each relaxed its own gases and elements.", "search": "Between them the potentials found 25 forms and tried 116 paths. r²SCAN's runs on those that could matter numbered 62 for single points, 8 for relaxations and 16 for searches for saddles. Each new saddle that converged was followed down to its ends. Twenty random cases were searched again, harder and from another seed but with the same potentials. They gave no path that was over 0.02 eV (1%) lower. The guest may push out a host atom that stays near, but the crystal has no other defect. In a real film, grain boundaries are often much faster than the lattice.", "definitions": "A migration barrier is the highest saddle of the lowest path found on which the guest can travel without end in those directions, over its lowest form. Directions are on the conventional cell's three axes. The diffusivity is a lone interstitial's, from harmonic transition-state theory for each hop found, summed over the crystal's network of them. It counts only the guest's own vibrations, and leaves out the host's, tunnelling, recrossing, expansion, melting and changes of phase. The theory fails where a barrier is under a few kT, and an error of 0.1 eV is 0.75 decades at 400 °C. The activation energy and D₀ are those of the tangent to ln D against 1/kT. The permeability is the interstitials' steady flux times a film's thickness, with 1 bar of each named gas on one side and no guest on the other. It assumes a dilute solution, surfaces in equilibrium with the gases, and that no compound of the guest forms, so under a reactive gas it's only a coefficient, to be scaled down to the guest's real activity. A relaxation volume is the defect's swelling of the crystal at a fixed shape: the rise in the cell's pressure times its volume, over the bulk modulus for an even scaling of the perfect crystal. A free crystal's can differ much where the crystal is anisotropic or its atoms shift under pressure, and a small one even in sign. The strain energy is roughly what the even swelling would release, and hasn't been taken off.", "known_errors": "The main method was set against measurements of B, C, N or O in compounds: 1 of its activation energies was off by 8% (0.17 eV too high). That had too few cases for a verdict. Any other quantity here is unchecked. In tests, a still finer mesh moved barriers by up to 0.04 eV (3%) in eight cases, harder datasets at 600 eV by up to 0.01 eV (1%) in six, and a self-consistent density by as much in five. The fine mesh's own correction can be 0.2 eV (about 10%), so the path that the coarse one chose may not be quite the lowest. The cell's size wasn't tested. Relaxation volumes come from the coarse mesh, and were up to 12% off for five interstitials, and probably about 20% for copper's vacancy, though one doubtful test gave 50%. A hop that seemed to lie well under the highest had only one single point, which can miss its top.", "doubts": ["Some of these results are doubtful; see the notes after them."], "host": {"name": "Pd₂Si", "structure": "Fe₂P type", "space_group": "P-62m (189)", "r²SCAN lattice constants, Å": [6.475, 6.475, 3.509], "r²SCAN bulk modulus, under a uniform stretch with no relaxation, GPa": 197, "supercell": "108 sites, about 11 Å or more from their images", "formation energy, eV per atom": {"r²SCAN": -0.69, "r²SCAN+rVV10": -0.7, "PBEsol": -0.76, "RPBE": -0.66}, "r²SCAN mean Bader charges, e": {"Pd": -0.39, "Si": 0.77}}, "traps": "In r²SCAN, the Pd vacancy binds this guest by 0.24 eV. In r²SCAN, the Si vacancy binds this guest by 0.59 eV. Such traps lower the effective diffusivity, but not the steady permeation by interstitials.", "values": {"migration barrier along [0 0 1], eV": {"note": "In PBEsol this barrier is an estimate, as the highest hop there has no final energy. That hop keeps its height, with the quicker settings, relative to the nearest saddle in energy that has one.", "static": {"r²SCAN": 1.33, "r²SCAN+rVV10": 1.39, "PBEsol": 1.32, "RPBE": 1.18}, "with zero-point energies": {"r²SCAN": 1.33, "r²SCAN+rVV10": 1.4, "PBEsol": 1.31, "RPBE": 1.19}}, "migration barrier in all three dimensions, eV": {"static": {"r²SCAN": 1.46, "r²SCAN+rVV10": 1.49, "PBEsol": 1.4, "RPBE": 1.32}, "with zero-point energies": {"r²SCAN": 1.46, "r²SCAN+rVV10": 1.49, "PBEsol": 1.4, "RPBE": 1.32}}, "agreement": "r²SCAN, r²SCAN+rVV10, PBEsol and RPBE put the lowest static barrier from 1.18 to 1.39 eV, a spread of 16% of r²SCAN's value.", "diffusivity in the fastest direction": {"direction, in r²SCAN at 400 °C": "along [0 0 1]", "log₁₀ D, with D in m²/s": {"100 °C": {"r²SCAN": -24.3, "r²SCAN+rVV10": -25.2, "PBEsol": -24.1, "RPBE": -22.4}, "400 °C": {"r²SCAN": -16.3, "r²SCAN+rVV10": -16.8, "PBEsol": -16.2, "RPBE": -15.2}, "800 °C": {"r²SCAN": -12.6, "r²SCAN+rVV10": -12.9, "PBEsol": -12.5, "RPBE": -11.9}}, "activation energy at 400 °C, eV": {"r²SCAN": 1.33, "r²SCAN+rVV10": 1.39, "PBEsol": 1.31, "RPBE": 1.18}, "log₁₀ D₀ at 400 °C, with D₀ in m²/s": {"r²SCAN": -6.4, "r²SCAN+rVV10": -6.4, "PBEsol": -6.4, "RPBE": -6.4}}, "diffusivity in the slowest direction": {"direction, in r²SCAN at 400 °C": "within the (0 0 1) plane", "log₁₀ D, with D in m²/s": {"100 °C": {"r²SCAN": -26.2, "r²SCAN+rVV10": -26.7, "PBEsol": -25.4, "RPBE": -24.3}, "400 °C": {"r²SCAN": -17.4, "r²SCAN+rVV10": -17.8, "PBEsol": -17.1, "RPBE": -16.4}, "800 °C": {"r²SCAN": -13.4, "r²SCAN+rVV10": -13.7, "PBEsol": -13.2, "RPBE": -12.8}}, "activation energy at 400 °C, eV": {"r²SCAN": 1.44, "r²SCAN+rVV10": 1.48, "PBEsol": 1.38, "RPBE": 1.31}, "log₁₀ D₀ at 400 °C, with D₀ in m²/s": {"r²SCAN": -6.7, "r²SCAN+rVV10": -6.7, "PBEsol": -6.8, "RPBE": -6.7}}, "log₁₀ of the permeability in the fastest direction, in atoms m⁻¹ s⁻¹": {"under CH₄ and H₂": {"100 °C": {"r²SCAN": -37.1, "r²SCAN+rVV10": -36.6, "PBEsol": -37.7, "RPBE": -35.4}, "400 °C": {"r²SCAN": -8.4, "r²SCAN+rVV10": -8.1, "PBEsol": -8.7, "RPBE": -7.5}, "800 °C": {"r²SCAN": 5.2, "r²SCAN+rVV10": 5.4, "PBEsol": 4.9, "RPBE": 5.7}}}}, "the lowest form, in r²SCAN": {"form": "The guest lies 1.75 Å from the nearest site, which is one of Si.", "guest's nearest atoms' distances, Å": {"Si": [1.89, 1.89], "Pd": [2.18, 2.18, 2.18]}, "guest's Bader charge, e": -1.54, "guest's Bader volume, Å³": 10.8, "quanta of the guest's vibrations, meV": [46, 46, 87], "relaxation volume, Å³": 7.2, "strain energy of the fixed cell, eV": 0.02, "atoms around the guest (x y z from it, Å)": "Si 0.00 0.00 1.89; Si 0.00 0.00 -1.89; Pd -0.70 -2.06 0.00; Pd -1.43 1.64 0.00; Pd 2.13 0.42 0.00; Pd -2.41 -0.40 1.71; Pd 1.55 -1.89 1.71; Pd 0.86 2.28 1.71; Pd -2.41 -0.40 -1.71; Pd 1.55 -1.89 -1.71; Pd 0.86 2.28 -1.71"}, "the highest saddle for travel along [0 0 1], in r²SCAN": {"on a hop in which": "an atom of Si moves 1.13 Å", "form": "The guest lies 1.21 Å from the nearest site, which is one of Si. Site with no atom of its own within 0.7 Å: Si (1.2 Å from the guest). An atom of Si (1.8 Å from the guest) lies off the sites, or shares one.", "guest's nearest atoms' distances, Å": {"Si": [1.76], "Pd": [2.03, 2.08, 2.13, 2.13]}, "guest's Bader charge, e": -1.2, "guest's Bader volume, Å³": 10.0, "quanta of the guest's vibrations, meV": [47, 64, 101], "relaxation volume, Å³": 13.0, "strain energy of the fixed cell, eV": 0.07, "atoms around the guest (x y z from it, Å)": "Si -1.57 -0.37 0.70; Pd 1.05 0.12 -1.73; Pd -0.31 2.05 0.09; Pd 0.42 -2.09 0.07; Pd 1.08 0.14 1.83; Si 2.13 1.58 0.06; Pd 3.03 -0.73 0.07; Pd -2.57 1.32 -1.68; Pd -1.88 -2.24 -1.66"}, "the highest saddle for travel in all three dimensions, in r²SCAN": {"on a hop in which": "the guest moves 1.04 Å", "form": "The guest lies 1.79 Å from the nearest site, which is one of Pd.", "guest's nearest atoms' distances, Å": {"Si": [1.93, 1.93], "Pd": [2.04, 2.04, 2.06]}, "guest's Bader charge, e": -1.53, "guest's Bader volume, Å³": 10.1, "quanta of the guest's vibrations, meV": [61, 62, 75], "relaxation volume, Å³": 10.7, "strain energy of the fixed cell, eV": 0.05, "atoms around the guest (x y z from it, Å)": "Si -1.82 0.66 0.00; Si 1.48 -1.25 0.00; Pd 0.24 0.42 -1.98; Pd 0.24 0.42 1.98; Pd -1.03 -1.79 0.00; Pd 2.32 1.07 0.00; Pd -0.23 2.54 0.00; Si 1.51 2.61 -1.82"}, "path": {"about": "These hops can be repeated without end, with any steps between forms that differ by under 0.35 Å, which are taken to have no barrier and aren't listed. Energies here are r²SCAN's with the quicker settings, which can be 0.1 eV or more off, over form A, which is the lowest. A form with no energy wasn't fully relaxed in DFT, and its shape may be a learned potential's.", "forms": {"A": {"energy, eV": 0.0, "form": "The guest lies 1.75 Å from the nearest site, which is one of Si.", "guest's nearest atoms' distances, Å": {"Si": [1.89, 1.89], "Pd": [2.18, 2.18, 2.18]}}, "B": {"energy, eV": null, "form": "The guest lies 1.71 Å from the nearest site, which is one of Si.", "guest's nearest atoms' distances, Å": {"Si": [1.9, 2.12], "Pd": [2.06, 2.2]}}, "C": {"energy, eV": 1.24, "form": "The guest lies 0.91 Å from the nearest site, which is one of Si. Site with no atom of its own within 0.7 Å: Si (0.9 Å from the guest). An atom of Si (1.8 Å from the guest) lies off the sites, or shares one.", "guest's nearest atoms' distances, Å": {"Si": [1.79], "Pd": [2.03, 2.1, 2.12]}}, "D": {"energy, eV": 1.14, "form": "The guest lies 1.39 Å from the nearest site, which is one of Si.", "guest's nearest atoms' distances, Å": {"Si": [1.79], "Pd": [2.06, 2.06, 2.07, 2.14]}}}, "hops": [{"from": "A", "to": "B", "top, eV": null, "note": "No saddle was shown to join these forms. The path is a learned potential's or a straight one, which DFT checked only by single points."}, {"from": "B", "to": "C", "top, eV": null, "note": "No saddle was shown to join these forms. The path is a learned potential's or a straight one, which DFT checked only by single points."}, {"from": "C", "to": "D", "in which": "an atom of Si moves 1.13 Å", "top, eV": 1.3}, {"from": "D", "to": "C", "in which": "an atom of Si moves 1.13 Å", "top, eV": 1.3}, {"from": "C", "to": "B", "top, eV": null, "note": "No saddle was shown to join these forms. The path is a learned potential's or a straight one, which DFT checked only by single points."}, {"from": "B", "to": "A", "top, eV": null, "note": "No saddle was shown to join these forms. The path is a learned potential's or a straight one, which DFT checked only by single points."}]}, "notes_on_the_results": {"doubts": ["At a limiting saddle it's mostly the host's atoms that move, so its prefactor assumes a quantum of 20 meV for them.", "The barrier of a further direction rests on a hop that DFT checked only by single points, as no descent from a saddle confirmed it. Without that hop the quicker settings give 1.96 eV, in place of 1.40.", "The barrier rests on a hop that DFT checked only by single points, as no descent from a saddle confirmed it. Without that hop the quicker settings give 1.96 eV, in place of 1.30."]}, "run_times": ["a perfect crystal, relaxed in r²SCAN in VASP, 5 runs (1 to 9 atoms): 68 to 520 s each on 32 vCPUs (AMD EPYC, Intel Xeon).", "a perfect crystal, relaxed in PBEsol in VASP, 4 runs (1 to 9 atoms): 35 to 534 s each on 32 vCPUs (AMD EPYC, Intel Xeon).", "a perfect crystal, relaxed in RPBE in VASP, 4 runs (1 to 9 atoms): 33 to 388 s each on 32 vCPUs (AMD EPYC, Intel Xeon).", "a perfect crystal, relaxed in r²SCAN+rVV10 in VASP, 4 runs (1 to 9 atoms): 38 to 1,070 s each on 32 vCPUs (AMD EPYC, Intel Xeon).", "a reference gas, relaxed in r²SCAN in VASP, with its vibrations, 2 runs (2 to 5 atoms): 197 to 443 s each on 16 vCPUs (AMD EPYC).", "a reference gas, relaxed in PBEsol in VASP, with its vibrations, 2 runs (2 to 5 atoms): 195 to 223 s each on 16 vCPUs (AMD EPYC).", "a reference gas, relaxed in RPBE in VASP, with its vibrations, 2 runs (2 to 5 atoms): 90 to 269 s each on 16 vCPUs (AMD EPYC, Intel Xeon).", "a reference gas, relaxed in r²SCAN+rVV10 in VASP, with its vibrations, 2 runs (2 to 5 atoms): 550 to 2,214 s each on 16 vCPUs (AMD EPYC).", "single points in r²SCAN and r²SCAN+rVV10 in VASP, with Bader charges by critic2, and r²SCAN's levels on the fine mesh, 5 runs (108 to 109 atoms): 1,924 to 6,299 s each on 32 vCPUs (AMD EPYC, Intel Xeon).", "a PBEsol single point in VASP, on the coarse mesh, 5 runs (108 to 109 atoms): 435 to 723 s each on 16 vCPUs (AMD EPYC).", "a RPBE single point in VASP, on the coarse mesh, 5 runs (108 to 109 atoms): 646 to 805 s each on 16 vCPUs (AMD EPYC, Intel Xeon).", "a search for forms and paths with the learned potential PET-OMat-S 1.0, which only proposes structures (109 atoms): 1,517 s on 8 vCPUs (AMD EPYC).", "a search for forms and paths with the learned potential PET-MAD-S 1.6, which only proposes structures (109 atoms): 1,689 s on 8 vCPUs (AMD EPYC).", "the choice of the next runs, with any further paths from the learned potential PET-OMat-S 1.0, 18 runs: 2 to 264 s each on 4 vCPUs (AMD EPYC, Intel Xeon).", "a r²SCAN single point in VASP, to screen a proposed structure, 62 runs (109 atoms): 425 to 1,298 s each on 16 vCPUs (AMD EPYC, Intel Xeon).", "a r²SCAN relaxation in VASP, with the guest's force constants, 8 runs (109 atoms): 1,478 to 4,971 s each on 32 vCPUs (AMD EPYC, Intel Xeon).", "a r²SCAN search for a saddle in VASP, with the guest's force constants and a descent to its ends, 12 runs (109 atoms): 881 to 10,300 s each on 32 vCPUs (AMD EPYC, Intel Xeon).", "a r²SCAN search for a saddle in VASP, from an elastic band, with the guest's force constants and a descent to its ends, 4 runs (109 atoms): 5,443 to 24,744 s each on 32 vCPUs (AMD EPYC).", "PBEsol single points in VASP, with and without spin, 2 runs (109 atoms): 1,367 to 1,427 s each on 16 vCPUs (AMD EPYC)."]}